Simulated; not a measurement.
{"formula": "Mn3O4", "space_group": "Pbcm", "property": "orbital make-up of the electronic states", "method": {"name": "r²SCAN+U (U = 1.7 eV on Mn), with Löwdin's projections of the states", "program": "our DFT code", "known_error": "In our tests on eleven compounds of Cr to Ni, VASP's U, which acts on other orbitals than our DFT code's, gave the d states 1 to 9 points more of the valence edge, in one made the lowest empty state another band's, and moved the d states' centre up by up to 0.4 eV and the anion's p down by up to 0.6 in the five where those were compared, while another choice of orbitals often changes a share by 10 to 60% of itself."}, "notes": ["Our DFT code projects the states on free atoms' orbitals, made orthogonal by Löwdin's method, and our own script averages over energy, so counts and shares are approximate.", "A shell's centre is the mean energy of the middle 80% of its filled states, over all its element's atoms, and its marks are the means around their 10% and 90% points. Its count includes its share of the bonds, so a formally empty shell has one too.", "What a shell has below the lowest energy that is counted, as in the 2s bands of N, O and F, is left out, so its count can be short.", "Energies are from the valence-band top, and states are counted down to −12 eV. A shell may have gaps between its marks, so its centre is a mean and needn't be a level. Weight in a distant band can pull a mark far out, and the centre too.", "The U lowers the filled states of the shell that it acts on and raises the empty ones, so these figures depend on its size.", "The shares of the highest filled and the lowest empty state are means over any states that are degenerate with them. Those within 0.3 eV can differ, since a flatter band nearby can outweigh that state.", "The rest of the states lies in shells that aren't named, such as most elements' outer s, or in no orbital, as between the atoms. Most metals' empty p shells aren't projected on, so their neighbours' counts and shares take in part of that weight.", "The remaining notes are on the crystal's structure and ground state.", "The measured crystal that matches it was made under high pressure, and may be only metastable at normal pressure.", "A real form can lie above another if it is made at high pressure or temperature. DFT can also misrank two forms, as r²SCAN puts rutile above anatase, and hcp Co above bcc.", "In our tests on oxides of divalent Mn or Ni, the gap in r²SCAN with a U was mostly too narrow, by up to 1.8 eV.", "r²SCAN+U can choose the wrong magnetic order, or give one to a crystal that really has none."], "caution": "The crystal's structure or ground state is in some doubt; see the notes after the results.", "values": {"filled_shells": {"Mn 3d": {"electrons_per_atom": 5.0, "centre_eV": -3.48, "lower_mark_eV": -6.0, "upper_mark_eV": -1.1}, "O 2p": {"electrons_per_atom": 5.1, "centre_eV": -3.83, "lower_mark_eV": -6.2, "upper_mark_eV": -1.3}}, "shares_within_0.3_eV_of_the_valence_band_top_percent": {"O 2p": 49, "Mn 3d": 47, "the rest": 4}, "shares_within_0.3_eV_of_the_conduction_band_bottom_percent": {"Mn 3d": 58, "O 2p": 34, "the rest": 8}, "shares_of_the_highest_filled_state_percent": {"O 2p": 49, "Mn 3d": 47, "the rest": 3}, "shares_of_the_lowest_empty_state_percent": {"Mn 3d": 60, "O 2p": 30, "the rest": 10}}, "structure": {"cell": {"a": 3.026, "b": 9.818, "c": 9.613}, "sites": [["Mn", "4d", 0.1918, 0.1437, 0.25], ["Mn", "8e", 0.2952, 0.6156, 0.5694], ["O", "4c", 0.125, 0.25, 0], ["O", "4d", 0.3049, 0.7989, 0.25], ["O", "8e", 0.2966, 0.5297, 0.1117]], "relaxed_in": "r²SCAN+U (U = 1.7 eV on Mn)", "starting_structure": "a measured one from the Crystallography Open Database"}, "ground_state": {"method": "r²SCAN+U", "program": "our DFT code", "energy_above_hull_meV_per_atom": 42, "magnetic_order": "antiferromagnetic"}, "notes_on_the_results": {"notes": ["The remaining notes are on the crystal's structure and ground state.", "The crystal lies 42 meV per atom above another structure of this formula, a measured one (COD 9001963) in space group I4_1/amd.", "The electrons with a U may settle in several states, and this is the lowest that a search found in this cell."]}, "run_times": {"this_property": ["Our DFT code, r²SCAN+U single point with density of states (56 atoms, 36 k-points, 324-point k-mesh for the density of states, spin-polarised): 5.5 min on 16 vCPUs (AMD EPYC)."]}}